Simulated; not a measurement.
{"formula": "Ba6MgIn", "space_group": "I4/mmm", "property": "relaxed structure and formation energy", "method": {"name": "r²SCAN", "program": "dft", "known_error": "On alloys and other crystals with few anions or none in our tests, it missed measured formation enthalpies by 0.05 eV per atom and volumes by 1.5% on average. Its competing phases and elements may have used any of our builds. Put on one zero, their energies agreed within 0.13 meV per atom in nine of ten, but about one magnetic run in fifty ended in another state."}, "notes": ["A learned potential took the relaxation's first steps, and DFT finished it. No distortion of lower symmetry was looked for, except any that an order of spins or orbitals brings, so the crystal may be unstable against one.", "The hull is built from a list of measured and predicted phases of these elements, in the same method. Most of those were relaxed by a learned potential and then loosely by DFT, which in a few left the potential's cell as it was.", "The states at the Fermi level are averaged over about 0.1 eV.", "A label such as Ba1 counts that element's sites, in the structure's order.", "The formation energy is relative to bcc Ba, hcp Mg and tetragonal In.", "Our list of phases has no other structure of this formula, so none was compared."], "caution": "Some of these results are doubtful; see the notes after them.", "values": {"formation_energy_eV_per_atom": -0.178, "energy_above_hull_meV_per_atom": 15, "cohesive_energy_eV_per_atom": 2.22, "band_gap_eV": 0.0, "states_at_fermi_level_per_eV_per_atom": 0.5, "unenhanced_sommerfeld_coefficient_mJ_per_K2_per_mol_of_atoms": 1.17, "density_g_per_cm3": 3.71, "volume_Å3_per_atom": 53.86, "magnetic_order": "antiferromagnetic", "kind_of_order_is_decided_in_this_method": true, "net_moment_μB_per_formula_unit": 0.0, "dimensions_of_bonding": 3, "is_polar": false, "nearest_neighbours_Å": {"Ba–In": 3.7, "Ba–Mg": 3.7, "Ba–Ba": 4.27}, "neighbours": {"Ba1": "12 Ba (4 at 4.28, 4 at 4.81 and 4 at 4.82 Å) [distorted cuboctahedron]", "Ba2": "2 Mg at 3.70 Å, 2 In at 3.70 Å and 9 Ba (5 at 4.27 to 4.28 and 4 at 4.81 to 4.82 Å)", "Mg": "8 Ba at 3.70 Å [cube]", "In": "8 Ba at 3.70 Å [cube]"}, "lowest_mixture_of_other_formulas": [{"formula": "Ba28In11", "space_group": "Imm2", "share_of_atoms": 0.443, "formation_energy_eV_per_atom": -0.395, "structure_is_by_analogy": true}, {"formula": "Ba", "share_of_atoms": 0.369}, {"formula": "BaMg2", "space_group": "P6_3/mmc", "share_of_atoms": 0.188, "formation_energy_eV_per_atom": -0.097, "structure_is_from": "the Materials Project"}], "energy_above_that_mixture_meV_per_atom": 15}, "structure": {"cell": {"a": 6.052, "c": 23.531}, "sites": [["Ba", "4e", 0, 0, 0.2497], ["Ba", "8g", 0, 0.5, 0.0906], ["Mg", "2a", 0, 0, 0], ["In", "2b", 0, 0, 0.5]], "relaxed_in": "r²SCAN", "before_relaxation": {"source": "a calculated one from the Alexandria database", "space_group": "I4/mmm", "cell": {"a": 6.152, "c": 22.124}, "sites": [["Ba", "4e", 0, 0, 0.2514], ["Ba", "8g", 0, 0.5, 0.093], ["Mg", "2a", 0, 0, 0], ["In", "2b", 0, 0, 0.5]]}}, "notes_on_the_results": {"notes": ["DFT often gives a metal weak moments that the real one lacks, so this one's may not be real."]}, "run_times": {"relaxation_and_ground_state": ["The learned potential PET-MAD, first guess at the structure, which DFT may not use (8 atoms): 12 s on 4 vCPUs (AMD EPYC).", "r²SCAN single point, 6 runs: from 7 s (8 atoms, 72 k-points, light settings) to 45 s (16 atoms, 36 k-points, spin-polarised, light settings) on 4 vCPUs (AMD EPYC), summing to 2.7 min.", "r²SCAN single point, 3 runs (16 atoms, 36 k-points, spin-polarised, light settings): 20 to 36 s each on 16 vCPUs (AMD EPYC), summing to 77 s.", "r²SCAN relaxation, 4 runs (spin-polarised): from 31 s (8 atoms, 100 k-points, 6 steps) to 45 s (16 atoms, 50 k-points, 6 steps) on 16 vCPUs (AMD EPYC), summing to 2.5 min.", "r²SCAN single point with band energies (16 atoms, 128 k-points, bands at 40 k-points, spin-polarised): 57 s on 16 vCPUs (AMD EPYC).", "Together these used 88 vCPU-minutes."]}}